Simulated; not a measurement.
{"formula": "FeClF6", "space_group": "P2_1", "property": "altermagnetism and spin splitting", "method": {"name": "r²SCAN+U+rVV10 (U = 2.5 eV on Fe)", "program": "dft", "known_error": "Its classing of a given order agreed with a second analysis for all 137 antiferromagnets in our tests, and r²SCAN overstated the largest splitting by 40% in the one metal that we set against photoemission (Yang et al., arXiv:2405.12575)."}, "notes": ["These values belong to the calculated collinear order, which may well not be the real one, and another order would have others.", "The remaining notes are on the crystal's structure and ground state.", "In our tests on five chlorides and bromides, the gap in r²SCAN with a U was up to 1.5 eV too narrow. We have tested no fluoride, whose gap may be several eV too narrow.", "r²SCAN+U+rVV10 can choose the wrong magnetic order, or give one to a crystal that really has none."], "caution": "Some of these results are doubtful; see the notes after them.", "structure": {"cell": {"a": 4.764, "b": 4.624, "c": 10.783, "beta": 106.25}, "sites": [["Fe", "2a", 0.208, 0, 0.4314], ["Cl", "2a", -0.0628, 0.4432, 0.1747], ["F", "2a", -0.0601, 0.7844, 0.2964], ["F", "2a", -0.0745, 0.1753, 0.0727], ["F", "2a", 0.1022, 0.7638, 0.56], ["F", "2a", 0.3466, 0.101, 0.9251], ["F", "2a", 0.2861, 0.2368, 0.2961], ["F", "2a", 0.475, 0.2375, 0.5607]], "relaxed_in": "r²SCAN+U+rVV10 (U = 2.5 eV on Fe)", "starting_structure": "a guess, made by putting other elements into another crystal's structure, and relaxing or resizing it with learned potentials"}, "values": {"is_altermagnet": true, "largest_spin_moment_within_a_sphere_μB": 4.06, "wave_type": "d", "mean_splitting_in_the_top_1_eV_of_filled_states_eV": 0.035, "mean_splitting_in_the_bottom_1_eV_of_empty_states_eV": 0.014, "largest_splitting_in_those_filled_states_eV": 0.225, "is_clearly_below_other_sorts_of_order": false, "best_other_order_less_best_altermagnet_meV_per_magnetic_atom": 0.0}, "ground_state": {"method": "r²SCAN+U+rVV10", "program": "dft", "energy_above_hull_meV_per_atom": 30, "magnetic_order": "antiferromagnetic"}, "notes_on_the_results": {"notes": ["In the calculated order, spins are opposed in all of the Fe–Fe pairs at 3.60 Å and in all at 3.62 Å. The real crystal's pattern can be another.", "It is an altermagnet, of d-wave type. No translation or inversion takes one spin's atoms to the other's, but a twofold screw rotation does. So the two spins' bands are split, with a sign that changes across two surfaces through Γ. Of the orders that were searched, the best that isn't an altermagnet lies within 0.5 meV per Fe of it, which is too close to rank. That compares the best order of each sort on the structure and k-points of the search's rougher runs, and so leaves out what each gains by relaxing. The two oppose about the same shares of the near pairs of spins, so a list of orders by those shares may show them as one. An order that alternates from cell to cell is no altermagnet. For each of the 7 distinct ways to double the cell, the one that is most like this order was also run, with no atom moved from this order's own relaxed structure. The lowest of those, which alternates across the (001) planes, lies within 0.5 meV per Fe of it, which is too close to rank. The energy that is given for the best other order counts the lowest of the doubled cells too.", "The splittings leave out spin–orbit coupling, and are between each band and the same band of the other spin at its k-point. A mean splitting is over a mesh of 1,009 k-points that is skewed to keep off the planes where symmetry allows no splitting. The largest splitting found in the top 1 eV of the filled states is 0.22 eV, between −0.89 and −0.66 eV from the valence top, at a point near k = (0.26, 0.21, −0.39). Bands are paired in order of energy, which understates a splitting where they cross. Here k is in the reciprocal axes of the conventional cell.", "The remaining notes are on the crystal's structure and ground state.", "The crystal's relaxation moved far from the starting structure."]}, "run_times": {"this_property": ["r²SCAN+U+rVV10 single point with band energies, 2 runs (16 atoms, 168 k-points, bands at 252 k-points, spin-polarised): 86 s to 1.8 min each on 16 vCPUs (Intel Xeon).", "r²SCAN+U+rVV10 single point, 8 runs (spin-polarised): from 10 s to 76 s (both of those: 32 atoms, 48 k-points) on 16 vCPUs, summing to 4.5 min.", "Together these used 2.1 vCPU-hours."]}}